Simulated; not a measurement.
{"formula": "ScPSe2S2", "space_group": "P-1", "property": "lattice thermal conductivity", "of": {"temperature_K": 600}, "method": {"name": "the phonons' Boltzmann equation with three-phonon, four-phonon and isotope scattering, and wave-like tunnelling between branches, on forces from r²SCAN+rVV10", "program": "The DFT code, phono3py 4.13 and FourPhonon 1.3, with our own scripts for the force constants", "known_error": "In our test of r²SCAN+rVV10 near 300 K on 14 crystals of layers or chains, and none of molecules, it was typically a factor of 1.4 from the measured value, and mostly too high."}, "notes": ["Se and S are ordered here on sites with like surroundings, over which a real sample may mix them at random. The conductivity is the ordered model's. Scattering by disorder is left out, so the disordered alloy's may be several times lower, above all where it mixes unlike masses.", "The conductivity is a mean over directions, for the perfect lattice as it is at 0 K, whether or not that survives to this temperature.", "The force constants were fitted to the forces in 142 randomly displaced supercells, with Born charges found by perturbation theory with r²SCAN.", "The strongest bonds set the cubic forces' share, which says little of a loosely held atom.", "The carriers' medians are weighted by the heat that each mode carries, and that of the free path needn't be the product of the other two. These medians follow whichever modes still carry the heat, so more scattering can raise them.", "Branches are counted from the lowest at each wavevector.", "The phonons' mesh has 729 wavevectors, and a listed mode's share of the heat is that of all its equivalent wavevectors together. The modes nearest Γ also stand for the longer waves that the mesh misses, so their shares, and those of the lowest frequencies, depend on the mesh.", "Tunnelling between branches is in the conductivity, and is left out of the shares of the heat and of the medians.", "An element's sites are numbered in the order in which the structure lists them.", "Wavevectors q are in the reciprocal axes of the conventional cell.", "The remaining notes are on the crystal's structure and ground state.", "The gap in r²SCAN+rVV10 is typically 20 to 30% too narrow, by our tests."], "caution": "Some of these results are doubtful; see the notes after them.", "values": {"conductivity_W_per_m_K": 1.1, "conductivity_by_axis_W_per_m_K": {"a": null, "b": null, "c": null}, "principal_conductivities_W_per_m_K": [null, null, 1.7], "isotopically_pure_conductivity_W_per_m_K": 1.1, "conductivity_in_100_nm_grains_W_per_m_K": 0.92, "frequency_below_which_heat_is_carried_in_100_nm_grains_cm-1": {"50%": 38, "90%": 105}, "percent_of_heat_by_the_lowest_three_branches_in_100_nm_grains": 82, "lattice_thermal_diffusivity_mm2_per_s": 0.67, "isochoric_heat_capacity_MJ_per_m3_K": 1.67, "heat_carriers": {"median_free_path_nm": 15, "median_speed_km_per_s": 2.2, "median_lifetime_ps": 6.0, "percent_of_heat_capacity_that_carries_half_the_heat": 0.8}, "frequency_below_which_heat_is_carried_cm-1": {"50%": 33, "90%": 89}, "percent_of_heat_by_frequency_cm-1": {"0 to 20": 19, "20 to 40": 42, "40 to 60": 21, "60 to 80": 6, "80 to 100": 3, "100 to 120": 3, "120 to 140": 1, "over 140": 5}, "percent_of_heat_by_branch": {"1": 25, "2": 32, "3": 28, "4": 2, "5": 2, "6": 1, "7 to 36": 10}, "modes_that_carry_the_most_heat": [{"branch": 3, "at": "q = (1/9, 0, 0)", "equivalent_wavevectors": 2, "frequency_cm-1": 30, "speed_km_per_s": 4.8, "lifetime_ps": 13, "percent_of_heat": 2.5}, {"branch": 2, "at": "q = (0, 1/9, 0)", "equivalent_wavevectors": 2, "frequency_cm-1": 14, "speed_km_per_s": 3.1, "lifetime_ps": 30, "percent_of_heat": 2.2}, {"branch": 2, "at": "q = (1/9, 1/9, 1/9)", "equivalent_wavevectors": 2, "frequency_cm-1": 22, "speed_km_per_s": 3.3, "lifetime_ps": 24, "percent_of_heat": 1.8}, {"branch": 3, "at": "q = (1/9, 0, 1/9)", "equivalent_wavevectors": 2, "frequency_cm-1": 29, "speed_km_per_s": 4.5, "lifetime_ps": 13, "percent_of_heat": 1.8}, {"branch": 3, "at": "q = (0, 0, 1/9)", "equivalent_wavevectors": 2, "frequency_cm-1": 14, "speed_km_per_s": 2.5, "lifetime_ps": 35, "percent_of_heat": 1.6}, {"branch": 2, "at": "q = (0, 1/9, 1/9)", "equivalent_wavevectors": 2, "frequency_cm-1": 16, "speed_km_per_s": 3.1, "lifetime_ps": 22, "percent_of_heat": 1.5}, {"branch": 3, "at": "q = (1/9, 0, −1/9)", "equivalent_wavevectors": 2, "frequency_cm-1": 33, "speed_km_per_s": 4.6, "lifetime_ps": 10, "percent_of_heat": 1.5}, {"branch": 3, "at": "q = (0, 1/9, 1/9)", "equivalent_wavevectors": 2, "frequency_cm-1": 24, "speed_km_per_s": 3.7, "lifetime_ps": 16, "percent_of_heat": 1.5}], "heat_capacity_weighted_anharmonic_linewidth_percent_of_frequency": 5.0, "cubic_forces_at_classical_thermal_displacements_percent_of_harmonic": 24, "four_phonon_percent_of_heat_carrying_phonons_scattering": 11, "tunnelling_percent_of_conductivity": 16}, "structure": {"cell": {"a": 6.4, "b": 6.719, "c": 6.862, "alpha": 83.04, "beta": 89.08, "gamma": 79.59}, "sites": [["Sc", "2i", 0.2113, 0.187, 0.0672], ["P", "2i", 0.317, 0.7793, 0.81], ["Se", "2i", 0.0702, 0.0563, 0.736], ["Se", "2i", 0.1186, 0.5475, 0.7796], ["S", "2i", 0.4111, 0.7853, 0.0946], ["S", "2i", 0.422, 0.2499, 0.3587]], "relaxed_in": "r²SCAN+rVV10", "starting_structure": "a calculated one from the Open Quantum Materials Database"}, "ground_state": {"method": "r²SCAN+rVV10", "program": "dft", "energy_above_hull_meV_per_atom": 10, "magnetic_order": "none"}, "notes_on_the_results": {"notes": ["The direction of the lowest principal value lies 2° from the normal to a and b.", "The lowest value by direction isn't settled, since much of it is tunnelling between modes, which this method overestimates across weakly bound layers or chains. So only the highest counts as a value.", "The conductivity would be 11% higher without four-phonon scattering, and 1% lower in the relaxation-time approximation.", "Our own correction for the longest sound waves, which phono3py's mesh samples poorly, gives 11% of the conductivity.", "The grains' walls are taken to scatter every phonon. The conductivity in grains includes 0.17 W/(m K) of tunnelling, which was calculated again with the walls' scattering added to the modes' widths.", "Tunnelling isn't calculated again for the mean values without four-phonon scattering and with one isotope of each element, but is held at 0.17 W/(m K).", "By the fitted force constants, the lowest optical mode at Γ is 78 cm⁻¹, with 78% of its kinetic energy on Se (45% on Se2 and 33% on Se1); and the lowest mode of the waves that double the cell, at q = (0, 0, 1/2), is 20 cm⁻¹, with 54% of its kinetic energy on Se (30% on Se2 and 25% on Se1), 18% on S (11% on S1), 17% on Sc and 10% on P. Under 40 cm⁻¹ the fit can be off by tens of cm⁻¹, and can hide a weak instability. A mode can be low because its atoms are heavy, so these shares needn't show which atom is held most loosely.", "At 600 K its phonons are strongly damped. Heat then also shifts their frequencies, which is left out, and can change the value by a third or more.", "A separate calculation of its harmonic spectrum, by frozen waves, found no imaginary mode at its own wavevectors.", "The remaining notes are on the crystal's structure and ground state.", "Another structure of this formula, one from OQMD in space group P-1 too but with its atoms arranged differently, lies 6 meV per atom below the crystal."]}, "run_times": {"this_property": ["Drawing of randomly displaced supercells: 2 s on 4 vCPUs (AMD EPYC).", "r²SCAN+rVV10 single point, 146 runs: from 8 s (36 atoms, 2×2×2 k-mesh) to 29 s (60 atoms, 12 k-points) on 16 vCPUs, summing to 33 min.", "r²SCAN DFPT permittivity and Born charges with their ground state (12 atoms, 60 k-points, further k-points of its own for the field's response): 59 s on 16 vCPUs (AMD EPYC).", "phono3py and FourPhonon, phonon Boltzmann transport with three-phonon scattering and randomly sampled four-phonon processes, after a fit of force constants to given forces (12 atoms, 729 three-phonon q-points): 13 min on 16 vCPUs (AMD EPYC).", "Together these used 13 vCPU-hours."]}}